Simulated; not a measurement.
{"formula": "Mg2Ir2Sn", "space_group": "Immm", "property": "electric field gradients and quadrupole couplings", "method": {"name": "r²SCAN", "program": "dft", "known_error": "These runs use's own PAW data, which differ from the ground state's."}, "notes": ["The gradients are for atoms at rest. Vzz is the tensor's principal value of largest size. A coupling is the size of eQVzz/h, for the isotope's tabulated quadrupole moment Q (Stone, IAEA, INDC(NDS)-0833, 2021).", "Spin–orbit coupling is left out, which can move the gradients at and beside Ir and Sn. In our tests it moved some heavy elements' by next to nothing, and Bi's in Bi₂Se₃ by over half."], "caution": "Some of these results are doubtful; see the notes after them.", "structure": {"cell": {"a": 4.181, "b": 5.683, "c": 7.645}, "sites": [["Mg", "4i", 0, 0, 0.3027], ["Ir", "4g", 0, 0.2785, 0], ["Sn", "2b", 0, 0.5, 0.5]], "relaxed_in": "r²SCAN", "starting_structure": "a calculated one from the Alexandria database"}, "values": {"sites": {"Mg": {"Vzz_1e21_V_per_m2": -1.24, "asymmetry": 0.74, "isotope": "25Mg", "quadrupole_coupling_size_MHz": 5.97, "highest_NQR_line_MHz": 1.65}, "Ir": {"Vzz_1e21_V_per_m2": -24.4, "asymmetry": 0.28, "Vzz_axis": "along b (towards a neighbouring Ir)", "isotope": "191Ir", "quadrupole_coupling_size_MHz": 482, "highest_NQR_line_MHz": 244}, "Sn": {"Vzz_1e21_V_per_m2": 40.2, "asymmetry": 0.57}}}, "ground_state": {"method": "r²SCAN", "program": "dft", "energy_above_hull_meV_per_atom": 65, "magnetic_order": "none"}, "notes_on_the_results": {"notes": ["By Löwdin's projections in the DFT code, Ir's d orbitals hold 8.44 electrons, and dxy + dx²−y² − (dxz + dyz)/2 − dz² is +0.28, with z along the axis of Vzz. These counts move charge from anions to cations, so they compare only between sites with like neighbours, and to about 0.03 electron. A positive imbalance makes Vzz more positive, but uneven p orbitals, which aren't counted, often outweigh it.", "The gradient at Ir is less sure than the known error says.", "At Mg and Sn, a coarser mesh of k-points may change the gradient by up to a quarter, or by 0.04 × 10²¹ V/m² where it is small."]}, "run_times": {"this_property": ["r²SCAN single point with electric field gradients (5 atoms, 4,800 k-points): 3.0 min on 4 vCPUs (Intel Xeon).", "r²SCAN single point with electric field gradients on a coarser k-mesh as a check (5 atoms, 2,025 k-points): 35 s on 4 vCPUs (Intel Xeon).", "r²SCAN single point (5 atoms, 1,152 k-points): 24 s on 4 vCPUs (AMD EPYC).", "Together these used 16 vCPU-minutes."]}}